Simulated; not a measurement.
{"formula": "NiI2", "space_group": "R-3m", "property": "an insulator's onset of absorption, refractive index and limiting solar efficiency", "method": {"name": "an absorption spectrum, starting from the crystal as relaxed in r²SCAN+U+rVV10 (U = 2.4 eV on Ni)", "program": "Our DFT code; VASP 6.6.1", "settings": {"gap": "G0W0", "wavelength": 589, "thickness": 500}, "run_in": "r²SCAN+U+rVV10", "by_quantity": ["optical gap: r²SCAN+U+rVV10 with independent particles and G₀W₀'s gap, where absorption reaches 1 per μm; by direct transitions alone, 0.39 eV above the indirect gap", "band gap: G₀W₀ from r²SCAN; by VASP", "birefringence: r²SCAN+U+rVV10 with independent particles and G₀W₀'s gap, at 589 nm; in size", "birefringence: r²SCAN+U+rVV10 with independent particles and G₀W₀'s gap, at long wavelengths; in size", "electronic permittivity: r²SCAN+U+rVV10 with independent particles and G₀W₀'s gap; a mean over directions", "refractive index: r²SCAN+U+rVV10 with independent particles and G₀W₀'s gap, at 589 nm; a mean over directions", "refractive index: r²SCAN+U+rVV10 with independent particles and G₀W₀'s gap, at long wavelengths; a mean over directions"], "in_general": "Direct transitions are summed as independent particles, usually on r²SCAN's bands, and all are moved by one shift, to the chosen method's least direct gap. Excitons, local fields, phonons and spin–orbit coupling are left out. Abbe numbers are typically a quarter too high, and absorption near the edge is often only half the measured. Our DFT code gives the shifted dielectric function and the gap's transitions, from few k-points, since it interpolates by k·p theory. Our own scripts work out the absorption, indices, Kane energy and a film's limiting efficiency under NREL's ASTM G173 spectrum.", "caveats": ["A shift to G₀W₀'s gap, with no excitons to draw the absorption back down, tends to make the index and its dispersion too low, most where the gap is wide."]}, "notes": ["A shift to G₀W₀'s gap, with no excitons to draw the absorption back down, tends to make the index and its dispersion too low, most where the gap is wide. Our tests of the index and the Abbe number were with HSE06's gap."], "values": {"photon_energy_at_which_absorption_reaches_1_per_μm_in_eV": "2.56 (by direct transitions alone, 0.39 eV above the indirect gap)", "height_of_the_onset_of_absorption_above_the_band_gap_in_eV": 0.39, "Kane_energy_of_the_transition_across_the_least_direct_gap_in_eV": 0.0, "spread_of_the_onset_of_absorption_between_polarisations_in_eV": 0.03, "absorption_coefficient_at_589_nm_in_per_μm": 0, "limiting_solar_efficiency_of_a_film_500_nm_thick_in_%": 10.7, "refractive_index_at_589_nm": 2.66, "refractive_index_at_589_nm_if_that_lies_below_the_direct_gap": 2.66, "long-wave_refractive_index_by_independent_particles": 2.41, "electronic_permittivity_by_independent_particles": 5.83, "birefringence_at_589_nm": 0.126, "birefringence_at_589_nm_if_that_lies_below_the_direct_gap": 0.126, "long-wave_birefringence_by_independent_particles": 0.097, "Abbe_number": null, "band_gap_by_G₀W₀_to_which_the_spectrum_is_moved_in_eV": "2.17 (by VASP)"}, "structure": {"cell": {"a": 3.948, "c": 19.915}, "sites": [["Ni", "3a", 0, 0, 0], ["I", "6c", 0, 0, 0.2555]], "relaxed_in": "r²SCAN+U+rVV10 (U = 2.4 eV on Ni)", "starting_structure": "a calculated one from the Materials Project"}, "notes_on_the_results": {"notes": ["Optical spectrum by independent particles, in our DFT code with r²SCAN+U+rVV10, without excitons, local fields, phonons or spin–orbit coupling. Every transition is moved up by 0.55 eV, which makes the least direct gap the same as in VASP's G₀W₀ from r²SCAN, 2.36 eV. The band gap in VASP's G₀W₀ from r²SCAN is 2.17 eV, and without phonons nothing is absorbed between the two.", "The transition across r²SCAN+U+rVV10's least direct gap is forbidden or nearly so: its Kane energy 2|p|²/m is under 0.01 eV. The first one at that point whose mean Kane energy is 1 eV or more lies 0.57 eV higher.", "Averaged over polarisations, absorption reaches 1 per μm (10⁴ cm⁻¹) at 2.56 eV, which is 0.39 eV above the band gap of 2.17 eV, and 10 per μm at 2.79 eV. At 589 nm (2.10 eV) there is none.", "The polarisations' onsets lie close together: their spread, from where one reaches 1 per μm to where all do, is 0.03 eV.", "Up to 9 eV, the mean ε₂ has peaks of 6.0 at 3.1 eV, 3.6 at 4.4 eV, 9.1 at 6.5 eV and 7.8 at 7.6 eV.", "With the ions held, the mean permittivity is 5.83 in the static limit, for a long-wave index of 2.41 and a birefringence of 0.097. At 589 nm the mean refractive index is 2.66 (2.70 across c and 2.57 along c), with a birefringence of 0.126. The mean index rises by 0.4018 from 656 to 486 nm, for an Abbe number of 4.1, which doesn't count, since the crystal absorbs at or near those wavelengths.", "Sunlight (AM1.5G) offers 11.1 mA/cm² above the band gap of 2.17 eV, of which a film 500 nm thick on a mirror, with no reflection at its front, absorbs 6.2 by direct transitions. With only the radiative loss of a perfect absorber with that gap, the film's efficiency would be 10.7%.", "In a magnet one shift for all transitions is crude, and those within an ion's own shell, which colour many such crystals, are missing. Local fields would lower the index and the absorption most for light polarised perpendicular to its layers. If p, d or f levels of I form a band edge, spin–orbit coupling mixes them, which can brighten a weak or forbidden transition, though not one that parity forbids."]}, "run_times": {"this_calculation": ["Our DFT code, r²SCAN+U+rVV10 single point with band energies (6 atoms, 256 k-points, bands at 1 k-point, spin-polarised): 46 s on 4 vCPUs (Intel Xeon).", "Our DFT code, r²SCAN+U+rVV10 single point with independent-particle optics, 2 runs (6 atoms, 256 k-points, spin-polarised): 61 s (1 k-point for the optics, 22 empty bands) and 6.6 min (43 empty bands) on 4 vCPUs (AMD EPYC)."]}}